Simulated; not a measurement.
{"formula": "Sr2NiMoO6", "space_group": "Fm-3m", "property": "altermagnetism and spin splitting", "method": {"name": "r²SCAN+U (U = 2.4 eV on Ni and 2.7 eV on Mo)", "program": "dft", "known_error": "Its classing of a given order agreed with a second analysis for all 137 antiferromagnets in our tests, so it is as sure as the calculated order and structure."}, "notes": ["In the calculated order, spins are opposed in half of the Ni–Ni pairs at 5.57 Å and in all at 7.88 Å. The real crystal's pattern can be another.", "The remaining notes are on the crystal's structure and ground state.", "A measured crystal that otherwise matches it is reported with a distortion to a lower symmetry, which the calculated one lacks.", "A real form can lie above another if it is made at high pressure or temperature. DFT can also misrank two forms, as r²SCAN puts rutile above anatase, and hcp Co above bcc.", "In our tests on oxides of divalent Mn or Ni, the gap in r²SCAN with a U was mostly too narrow, by up to 1.8 eV.", "r²SCAN+U can choose the wrong magnetic order, or give one to a crystal that really has none."], "values": {"is_altermagnet": false, "largest_spin_moment_within_a_sphere_μB": 1.7}, "measured": ["Measured on Sr2NiMoO6 (I4/m): ordered moment 1.92 μB (for Ni, 2 K, neutron powder diffraction).", "Measured on Sr2NiMoO6 (I4/m): ordered moment 1.88 μB (for Ni, at 20 K, by neutron diffraction, on a powder)."], "structure": {"cell": {"a": 7.878}, "sites": [["Sr", "8c", 0.25, 0.25, 0.25], ["Ni", "4a", 0, 0, 0], ["Mo", "4b", 0.5, 0.5, 0.5], ["O", "24e", 0.2579, 0, 0]], "relaxed_in": "r²SCAN+U (U = 2.4 eV on Ni and 2.7 eV on Mo)", "starting_structure": "a calculated one from the Materials Project"}, "ground_state": {"method": "r²SCAN+U", "program": "dft", "energy_above_hull_meV_per_atom": 6, "magnetic_order": "antiferromagnetic"}, "notes_on_the_results": {"notes": ["It isn't an altermagnet, since a translation takes one spin's atoms to the other's, which makes the two spins' bands the same at every k-point. None of the orders that were searched is one.", "The remaining notes are on the crystal's structure and ground state.", "The crystal lies 6 meV per atom above another structure of this formula, a measured one (COD 4031530) in space group I4/m."]}}